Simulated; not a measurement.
{"formula": "LaSF", "space_group": "Pnma", "property": "refractive index and optical absorption", "method": {"name": "r²SCAN by independent particles, moved to HSE06's gap, without excitons, local fields, phonons or spin–orbit coupling", "program": "dft", "known_error": "In our tests on 54 crystals with direct gaps over 1.2 eV, it missed the refractive index measured below the gap by 3% on average, while Abbe numbers were about a quarter too high, and absorption near the edge was often only half the measured."}, "notes": ["r²SCAN misplaces the f levels of La, so the transitions from or to them are unreliable.", "Coordinates of k are in the reciprocal axes of the conventional cell.", "The remaining notes are on the crystal's structure and ground state.", "The gap in r²SCAN is typically 20 to 30% too narrow, by our tests."], "caution": "The crystal's structure or ground state is in some doubt; see the notes after the results.", "structure": {"cell": {"a": 6.942, "b": 4.221, "c": 9.304}, "sites": [["La", "4c", 0.2313, 0.25, 0.0655], ["S", "4c", 0.1347, 0.25, 0.3691], ["F", "4c", 0.4528, 0.25, 0.5946]], "relaxed_in": "r²SCAN", "starting_structure": "a calculated one from the Alexandria database"}, "values": {"refractive_index_at_long_wavelengths": 2.09, "electronic_permittivity": 4.35, "refractive_index_at_589_nm": 2.16, "refractive_index_at_589_nm_by_polarisation": {"along a": 2.17, "along b": 2.09, "along c": 2.23}, "birefringence_at_long_wavelengths": 0.122, "birefringence_at_589_nm": 0.139, "abbe_number": 19, "onset_of_direct_absorption_at_1_per_μm_eV": 4.23, "onset_above_band_gap_eV": 0.16, "onset_of_direct_absorption_at_10_per_μm_eV": 4.5, "direct_absorption_at_589_nm_per_μm": 0, "efficiency_of_an_ideal_solar_cell_0.5_μm_thick_by_direct_absorption_percent": 0.0}, "measured": ["Measured on LaSF (P4/nmm): refractive index 2.06 (at 589 nm, middle principal value).", "Measured on LaSF (tetragonal, PbFCl type, P4/nmm): refractive index 2.06 (least principal value, immersion)."], "ground_state": {"method": "r²SCAN", "program": "dft", "energy_above_hull_meV_per_atom": 136, "magnetic_order": "none"}, "notes_on_the_results": {"notes": ["Every transition is moved up by 0.66 eV, which makes the least direct gap 4.08 eV, as in HSE06. That is also its band gap, to within 0.02 eV.", "The transition across r²SCAN's least direct gap, at a point near k = (0, 0.38, 0), is forbidden or nearly so: its Kane energy 2|p|²/m is under 0.01 eV. The first transition at that point whose mean Kane energy is 1 eV or more lies 0.20 eV higher.", "Some polarisation reaches 1 per μm at 4.22 eV, and at 4.37 eV all of them do, a spread of 0.15 eV. By axis, it is first reached at 4.22 eV along a, 4.37 eV along b and 4.26 eV along c.", "Up to 11 eV, the mean ε₂, smoothed by 0.1 eV, has peaks of 7.7 at 5.1 eV and 6.3 at 7.6 eV.", "The onsets share the error of HSE06's gap. In our tests on crystals other than halides to which it gave 4 to 6 eV, HSE06 missed 14 measured band gaps by 0.4 eV on average, nearly always too narrow, and 28 edges of absorption by as much, either way.", "The remaining notes are on the crystal's structure and ground state.", "The crystal lies 136 meV per atom above another structure of this formula, a measured one (COD 1521890) in space group P4/nmm."]}, "run_times": {"this_property": ["HSE06 single point with band energies (12 atoms, 30 k-points, bands at 8 k-points): 22 s on 16 vCPUs (Intel Xeon).", "r²SCAN single point with independent-particle optics (12 atoms, 60 k-points, 30-point k-mesh for the optics, 148 bands, k·p interpolation between the k-points): 31 s on 4 vCPUs (AMD EPYC).", "r²SCAN single point with independent-particle optics (12 atoms, 60 k-points, 1 k-point for the optics, 72 empty bands): 39 s on 4 vCPUs (Intel Xeon).", "Together these used 11 vCPU-minutes."]}}